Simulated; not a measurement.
{"formula": "Na2TlCdF8", "space_group": "Pmmm", "property": "band gap", "method": {"name": "HSE06, without phonons or spin–orbit coupling", "program": "dft", "known_error": "In our tests HSE06 and r²SCAN disagreed on which magnets are half-metals, as on Co₂MnSi and Co₂FeSi, and we have no test of one spin's gap against measurement."}, "notes": ["HSE06 exaggerates a metal's splitting of the spins, and can make a half-metal of one that really has no such gap, or no moments.", "The calculation keeps the crystal's symmetry, so it could miss a gap that needs orbitals or charges to order, or atoms to pair.", "The remaining notes are on the crystal's structure and ground state.", "Without a U, r²SCAN can turn an insulating oxide or halide with moments into a metal.", "r²SCAN can give a metal moments that are too large, or that the real one lacks, and can choose the wrong order."], "caution": "The crystal's structure or ground state is in some doubt; see the notes after the results.", "values": {"band_gap_eV": 0.0, "gap_of_one_spin_eV": 5.02, "sizes_of_the_largest_moments_within_atomic_spheres_μB": {"F": 0.3}}, "structure": {"cell": {"a": 3.756, "b": 5.473, "c": 7.498}, "sites": [["Na", "2q", 0, 0, 0.2507], ["Tl", "1f", 0.5, 0.5, 0], ["Cd", "1h", 0.5, 0.5, 0.5], ["F", "2m", 0, 0.2637, 0], ["F", "2n", 0, 0.2657, 0.5], ["F", "4v", 0.5, 0.2626, 0.2458]], "relaxed_in": "r²SCAN", "starting_structure": "a calculated one from the Alexandria database"}, "ground_state": {"method": "r²SCAN", "program": "dft", "energy_above_hull_meV_per_atom": 50, "band_gap_eV": 0.0, "band_gap_with_spin_orbit_eV": 0.0, "magnetic_order": "ferromagnetic", "kind_of_order_is_decided_in_this_method": false}, "notes_on_the_results": {"notes": ["It is a half-metal in HSE06: the majority spin has a gap of 5.02 eV, with the Fermi level about 0.5 eV above the gap's lower edge.", "In r²SCAN it is a half-metal too.", "The remaining notes are on the crystal's structure and ground state.", "The magnetic order is undecided, since the lowest states are too close to rank with confidence.", "The ground state's Fermi level lies about 0.2 eV below a gap of about 3.3 eV, with 1 hole between them for every 12 atoms."]}, "run_times": {"this_property": ["HSE06 single point with band energies (12 atoms, 108 k-points, bands at 15 k-points, spin-polarised): 61 s on 16 vCPUs (Intel Xeon)."]}}